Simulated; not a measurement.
{"series": "Core levels of the products of the adsorption of the methylchlorosilanes on bare cubic TaN(100), distorted", "what_changes": "the number of Cl", "about": "These values are gathered from the members' own records, and the series may have further members that aren't given here. A pair of members is compared in the methods that have both. The methods disagree on it if two put it in opposite orders, each by more than any stated margin, and it's otherwise too close to tell if one is within that margin. Signs are counted likewise. A percentage is null where the mean size is within the margin. Agreement between methods doesn't show that they're right.", "quantities": [{"quantity": "Si 2p3/2 binding energy from the Fermi level, in eV", "methods_and_checks": ["Plane-wave PAW DFT in VASP 6.6.1, as the difference of total energies with and without a core hole, corrected on a surface for the hole's periodic images. Each functional takes the same structure, which r²SCAN+rVV10 in our DFT code relaxed, mostly from a learned potential's proposal. Each element's binding energies are tied to one measured line, so the functionals' agreement on their size shows little, and it's their changes between members that test them. The runs have a frozen core, and on our test molecules r²SCAN's 2p shifts of Al, Si, P and S were on average 6 to 7% larger than all-electron PySCF's, by up to 0.6 eV, and some metals' were off by as large a share or more. A small shift whose initial- and final-state parts nearly cancel can be off by a larger one. A member with unlike atoms of an element gives the sort that its note names. Unless the quantity names an element, that atom can be of another element from one member to the next, as the one that binds comes first. Outside metals each face has its own zero, its vacuum level, so a change of binding energy between faces includes that of their potentials, and spectra wouldn't show it as it stands. Members can differ in their site and coverage, and their own records have the known errors."], "members": [{"member": "SiMe3Cl", "note": "2p3/2 of Si in C3H9Si, bonded to 3 C, and to Ta of the surface; its own record has a doubt; its sort is unchecked against measurements. Here the slab is probably too thin or too distorted, so Ta's lines may be off by 0.8 eV, which can be most of a shift, and others are less sure.", "r²SCAN": 99.41, "RPBE": 99.43, "PBEsol": 99.4}, {"member": "SiCl4", "note": "2p3/2 of Si, bonded to N of the surface; its own record has a doubt; its sort is unchecked against measurements. Here the slab is probably too thin or too distorted, so Ta's lines may be off by 0.8 eV, which can be most of a shift, and others are less sure.", "r²SCAN": 101.26, "RPBE": 101.23, "PBEsol": 101.26}], "agreement": {"margin": 0.1, "all methods": {"on_each_member's_sign": {"agree": 2, "disagree": 0}, "on_each_pair's_order": {"agree": 1, "disagree": 0}}, "RPBE against r²SCAN": {"on_each_member's_sign": {"agree": 2, "disagree": 0}, "on_each_pair's_order": {"agree": 1, "disagree": 0}, "mean_difference": -0.005, "mean_absolute_difference_as_percent_of_the_mean_size": 0.0, "mean_absolute_difference_in_changes_between_members_as_percent_of_their_mean_size": 2.7}, "PBEsol against r²SCAN": {"on_each_member's_sign": {"agree": 2, "disagree": 0}, "on_each_pair's_order": {"agree": 1, "disagree": 0}, "mean_difference": -0.005, "mean_absolute_difference_as_percent_of_the_mean_size": 0.0, "mean_absolute_difference_in_changes_between_members_as_percent_of_their_mean_size": 0.5}}}, {"quantity": "shift of the named atom's line from the free molecule's, in eV", "methods_and_checks": ["Plane-wave PAW DFT in VASP 6.6.1, as the difference of total energies with and without a core hole, corrected on a surface for the hole's periodic images. Each functional takes the same structure, which r²SCAN+rVV10 in our DFT code relaxed, mostly from a learned potential's proposal. Each element's binding energies are tied to one measured line, so the functionals' agreement on their size shows little, and it's their changes between members that test them. The runs have a frozen core, and on our test molecules r²SCAN's 2p shifts of Al, Si, P and S were on average 6 to 7% larger than all-electron PySCF's, by up to 0.6 eV, and some metals' were off by as large a share or more. A small shift whose initial- and final-state parts nearly cancel can be off by a larger one. A member with unlike atoms of an element gives the sort that its note names. Unless the quantity names an element, that atom can be of another element from one member to the next, as the one that binds comes first. Outside metals each face has its own zero, its vacuum level, so a change of binding energy between faces includes that of their potentials, and spectra wouldn't show it as it stands. Members can differ in their site and coverage, and their own records have the known errors."], "members": [{"member": "SiMe3Cl", "note": "2p3/2 of Si in C3H9Si, bonded to 3 C, and to Ta of the surface; counted from free SiMe3Cl's Si bonded to 3 C and Cl; its own record has a doubt; its sort is unchecked against measurements. Here the slab is probably too thin or too distorted, so Ta's lines may be off by 0.8 eV, which can be most of a shift, and others are less sure.", "r²SCAN": -4.23, "RPBE": -4.2, "PBEsol": -4.0}, {"member": "SiCl4", "note": "2p3/2 of Si, bonded to N of the surface; counted from free SiCl4's Si bonded to 4 Cl; its own record has a doubt; its sort is unchecked against measurements. Here the slab is probably too thin or too distorted, so Ta's lines may be off by 0.8 eV, which can be most of a shift, and others are less sure.", "r²SCAN": -5.66, "RPBE": -5.5, "PBEsol": -5.24}], "agreement": {"margin": 0.1, "all methods": {"on_each_member's_sign": {"agree": 2, "disagree": 0}, "on_each_pair's_order": {"agree": 1, "disagree": 0}}, "RPBE against r²SCAN": {"on_each_member's_sign": {"agree": 2, "disagree": 0}, "on_each_pair's_order": {"agree": 1, "disagree": 0}, "mean_difference": 0.095, "mean_absolute_difference_as_percent_of_the_mean_size": 1.9, "mean_absolute_difference_in_changes_between_members_as_percent_of_their_mean_size": 9.1}, "PBEsol against r²SCAN": {"on_each_member's_sign": {"agree": 2, "disagree": 0}, "on_each_pair's_order": {"agree": 1, "disagree": 0}, "mean_difference": 0.325, "mean_absolute_difference_as_percent_of_the_mean_size": 6.6, "mean_absolute_difference_in_changes_between_members_as_percent_of_their_mean_size": 13.3}}}, {"quantity": "Cl 2p3/2 binding energy from the Fermi level, in eV", "methods_and_checks": ["Plane-wave PAW DFT in VASP 6.6.1, as the difference of total energies with and without a core hole, corrected on a surface for the hole's periodic images. Each functional takes the same structure, which r²SCAN+rVV10 in our DFT code relaxed, mostly from a learned potential's proposal. Each element's binding energies are tied to one measured line, so the functionals' agreement on their size shows little, and it's their changes between members that test them. The runs have a frozen core, and on our test molecules r²SCAN's 2p shifts of Al, Si, P and S were on average 6 to 7% larger than all-electron PySCF's, by up to 0.6 eV, and some metals' were off by as large a share or more. A small shift whose initial- and final-state parts nearly cancel can be off by a larger one. A member with unlike atoms of an element gives the sort that its note names. Unless the quantity names an element, that atom can be of another element from one member to the next, as the one that binds comes first. Outside metals each face has its own zero, its vacuum level, so a change of binding energy between faces includes that of their potentials, and spectra wouldn't show it as it stands. Members can differ in their site and coverage, and their own records have the known errors."], "members": [{"member": "SiMe3Cl", "note": "2p3/2 of Cl, bonded to Ta of the surface; its own record has a doubt; its sort is unchecked against measurements. Here the slab is probably too thin or too distorted, so Ta's lines may be off by 0.8 eV, which can be most of a shift, and others are less sure.", "r²SCAN": 198.47, "RPBE": 198.47, "PBEsol": 198.44}, {"member": "SiCl4", "note": "2p3/2 of Cl, bonded to Ta of the surface; its own record has a doubt; its sort is unchecked against measurements. Here the slab is probably too thin or too distorted, so Ta's lines may be off by 0.8 eV, which can be most of a shift, and others are less sure.", "r²SCAN": 198.85, "RPBE": 198.87, "PBEsol": 198.86}], "agreement": {"margin": 0.1, "all methods": {"on_each_member's_sign": {"agree": 2, "disagree": 0}, "on_each_pair's_order": {"agree": 1, "disagree": 0}}, "RPBE against r²SCAN": {"on_each_member's_sign": {"agree": 2, "disagree": 0}, "on_each_pair's_order": {"agree": 1, "disagree": 0}, "mean_difference": 0.01, "mean_absolute_difference_as_percent_of_the_mean_size": 0.0, "mean_absolute_difference_in_changes_between_members_as_percent_of_their_mean_size": 5.3}, "PBEsol against r²SCAN": {"on_each_member's_sign": {"agree": 2, "disagree": 0}, "on_each_pair's_order": {"agree": 1, "disagree": 0}, "mean_difference": -0.01, "mean_absolute_difference_as_percent_of_the_mean_size": 0.0, "mean_absolute_difference_in_changes_between_members_as_percent_of_their_mean_size": 10.5}}}, {"quantity": "shift from the substrate's own line, of a surface atom that the species has changed, in eV", "methods_and_checks": ["Plane-wave PAW DFT in VASP 6.6.1, as the difference of total energies with and without a core hole, corrected on a surface for the hole's periodic images. Each functional takes the same structure, which r²SCAN+rVV10 in our DFT code relaxed, mostly from a learned potential's proposal. Each element's binding energies are tied to one measured line, so the functionals' agreement on their size shows little, and it's their changes between members that test them. The runs have a frozen core, and on our test molecules r²SCAN's 2p shifts of Al, Si, P and S were on average 6 to 7% larger than all-electron PySCF's, by up to 0.6 eV, and some metals' were off by as large a share or more. A small shift whose initial- and final-state parts nearly cancel can be off by a larger one. A member with unlike atoms of an element gives the sort that its note names. Unless the quantity names an element, that atom can be of another element from one member to the next, as the one that binds comes first. Outside metals each face has its own zero, its vacuum level, so a change of binding energy between faces includes that of their potentials, and spectra wouldn't show it as it stands. Members can differ in their site and coverage, and their own records have the known errors."], "members": [{"member": "SiMe3Cl", "note": "4f7/2 of surface Ta bonded to 5 N, and to Cl of the species; its own record has a doubt; its sort is unchecked against measurements. Here the slab is probably too thin or too distorted, so Ta's lines may be off by 0.8 eV, which can be most of a shift, and others are less sure.", "r²SCAN": 0.03, "RPBE": -0.02, "PBEsol": -0.04}, {"member": "SiCl4", "note": "4f7/2 of surface Ta bonded to 5 N, and to Cl of the species; its own record has a doubt; its sort is unchecked against measurements. Here the slab is probably too thin or too distorted, so Ta's lines may be off by 0.8 eV, which can be most of a shift, and others are less sure.", "r²SCAN": -0.05, "RPBE": -0.11, "PBEsol": -0.12}], "agreement": {"margin": 0.1, "all methods": {"on_each_member's_sign": {"agree": 0, "disagree": 0, "too_close_to_tell": 2}, "on_each_pair's_order": {"agree": 0, "disagree": 0, "too_close_to_tell": 1}}, "RPBE against r²SCAN": {"on_each_member's_sign": {"agree": 0, "disagree": 0, "too_close_to_tell": 2}, "on_each_pair's_order": {"agree": 0, "disagree": 0, "too_close_to_tell": 1}, "mean_difference": -0.055, "mean_absolute_difference_as_percent_of_the_mean_size": null, "mean_absolute_difference_in_changes_between_members_as_percent_of_their_mean_size": null}, "PBEsol against r²SCAN": {"on_each_member's_sign": {"agree": 0, "disagree": 0, "too_close_to_tell": 2}, "on_each_pair's_order": {"agree": 0, "disagree": 0, "too_close_to_tell": 1}, "mean_difference": -0.07, "mean_absolute_difference_as_percent_of_the_mean_size": null, "mean_absolute_difference_in_changes_between_members_as_percent_of_their_mean_size": null}}}]}